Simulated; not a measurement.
{"formula": "BaNbO(IO3)5", "space_group": "Cc", "property": "relaxed structure and formation energy", "method": {"name": "r²SCAN", "program": "our DFT code", "known_error": "On oxides and halides in our tests, it missed measured formation enthalpies by 0.07 eV per atom and volumes by 1% on average. Its competing phases and elements may have used any of our builds. Put on one zero, their energies agreed within 0.13 meV per atom in nine of ten, but about one magnetic run in fifty ended in another state."}, "notes": ["A learned potential took the relaxation's first steps, and DFT finished it. No distortion of lower symmetry was looked for, except any that an order of spins or orbitals brings, so the crystal may be unstable against one.", "The values with spin–orbit coupling rest on a further run, with no atom moved. All the others leave it out. In our tests on six compounds, our DFT code and VASP differed by 0.01 eV per atom on average in the coupling's effect on the formation energy.", "The hull is built from a list of measured and predicted phases of these elements, in the same method. Most of those were relaxed by a learned potential and then loosely by DFT, which in a few left the potential's cell as it was.", "In our tests the cohesive energies of 22 transition metals missed by 0.4 eV per atom on average, and a compound carries its elements' errors in proportion.", "A label such as I1 counts that element's sites, in the structure's order.", "The formation energy is relative to bcc Ba, bcc Nb, solid I₂ and O₂ molecules.", "Our list of phases has no other structure of this formula, so none was compared.", "In a wide-gap oxide of Ti, V, Nb, Ta, Mo or W, the gap in r²SCAN is typically 0 to 15% below the measured edge of absorption, by our tests."], "values": {"formation_energy_eV_per_atom": -0.995, "energy_above_hull_meV_per_atom": 0, "cohesive_energy_eV_per_atom": 3.61, "band_gap_eV": 3.34, "gap_is_direct": false, "least_direct_gap_eV": 3.35, "density_g_per_cm3": 5.12, "volume_Å3_per_atom": 15.81, "magnetic_order": "none", "formation_energy_with_spin_orbit_eV_per_atom": -0.982, "band_gap_with_spin_orbit_eV": 3.3, "least_direct_gap_with_spin_orbit_eV": 3.32, "dimensions_of_bonding": 3, "is_polar": true, "nearest_neighbours_Å": {"Nb–O": 1.74, "I–O": 1.78, "Ba–O": 2.62}, "neighbours": {"Ba": "10 O at 2.62 to 3.22 Å", "Nb": "6 O (1 at 1.74, 4 at 2.00 to 2.05 and 1 at 2.36 Å) [NbO₆ octahedron, uneven bonds, angles 74 to 104°]", "I1, I2, I3 and I5": "3 O at 1.78 to 1.92 Å [IO₃ trigonal pyramid]", "I4": "4 O (2 at 1.82, 1 at 1.84 and 1 at 2.45 Å) [IO₃ trigonal pyramid]", "O1, O4, O12 and O16": "1 I at 1.79 to 1.82 Å and 1 Ba at 2.62 to 2.75 Å", "O2 and O3": "1 I at 1.87 to 1.89 Å and 1 Nb at 2.01 to 2.04 Å (I–O–Nb 128 to 132°)", "O5": "1 Nb at 1.74 Å and 1 Ba at 2.75 Å", "O6": "1 I at 1.84 Å and 1 Nb at 2.36 Å (I–O–Nb 145°)", "O7, O14 and O15": "1 I at 1.80 to 1.82 Å and 1 Ba at 3.04 to 3.22 Å", "O8 and O9": "1 I at 1.78 to 1.80 Å", "O10 and O11": "1 I at 1.90 to 1.92 Å, 1 Nb at 2.00 to 2.05 Å (I–O–Nb 129 to 134°) and 1 Ba at 3.10 to 3.14 Å", "O13": "2 I at 1.80 and 2.45 Å (136° apart)"}, "lowest_mixture_of_other_formulas": [{"formula": "I2O5", "space_group": "P2_1/c", "share_of_atoms": 0.457, "formation_energy_eV_per_atom": -0.221, "structure_is_from": "the Materials Project"}, {"formula": "Ba(IO3)2", "space_group": "C2/c", "share_of_atoms": 0.391, "formation_energy_eV_per_atom": -1.139, "structure_is_from": "the Materials Project"}, {"formula": "Nb2O5", "space_group": "C2/c", "share_of_atoms": 0.152, "formation_energy_eV_per_atom": -2.889, "structure_is_from": "the Materials Project"}], "energy_above_that_mixture_meV_per_atom": -9}, "measured": ["Measured at an unlisted temperature: a = 13.989 Å, b = 7.484 Å, c = 14.890 Å and β = 112.97° (Sun et al., Journal of the American Chemical Society, 2009; COD 4104672). The relaxed volume is 1.3% larger. In the measured cell, the relaxed fractional coordinates put every atom within 0.06 Å of its measured place.", "Measured: band gap 3.64 eV.", "Measured: volume 15.60 Å³/atom (293 K, diffraction)."], "structure": {"cell": {"a": 14.063, "b": 7.515, "c": 14.913, "beta": 112.68}, "sites": [["Ba", "4a", -0.0006, 0.1449, -0.0001], ["Nb", "4a", 0.188, 0.472, 0.9095], ["I", "4a", 0.0381, 0.3279, 0.6674], ["I", "4a", 0.0526, 0.1569, 0.2804], ["I", "4a", 0.2553, 0.1524, 0.5734], ["I", "4a", 0.2953, 0.2955, 0.2255], ["I", "4a", 0.3488, 0.1269, 0.8843], ["O", "4a", 0.0244, 0.0926, 0.6449], ["O", "4a", 0.0656, 0.366, 0.3544], ["O", "4a", 0.1107, 0.2981, 0.8011], ["O", "4a", 0.1239, 0.1116, 0.4966], ["O", "4a", 0.1543, 0.3639, 0.9959], ["O", "4a", 0.2039, 0.3872, 0.2748], ["O", "4a", 0.214, 0.1074, 0.1671], ["O", "4a", 0.2368, 0.2898, 0.664], ["O", "4a", 0.2481, 0.0201, 0.9083], ["O", "4a", 0.2773, 0.3371, 0.4945], ["O", "4a", 0.325, 0.3568, 0.9242], ["O", "4a", 0.3789, 0.1885, 0.3373], ["O", "4a", 0.412, 0.1331, 0.1678], ["O", "4a", 0.453, 0.4401, 0.8123], ["O", "4a", 0.4576, 0.0668, 0.9925], ["O", "4a", 0.4788, 0.2376, 0.6659]], "relaxed_in": "r²SCAN", "before_relaxation": {"source": "a measured one from the Crystallography Open Database", "space_group": "Cc", "cell": {"a": 13.989, "b": 7.484, "c": 14.89, "beta": 112.97}, "sites": [["Ba", "4a", 0, 0.1433, 0], ["Nb", "4a", 0.1894, 0.4707, 0.9088], ["I", "4a", 0.0377, 0.3268, 0.6683], ["I", "4a", 0.0528, 0.1587, 0.2806], ["I", "4a", 0.2575, 0.1562, 0.5738], ["I", "4a", 0.2944, 0.2999, 0.2255], ["I", "4a", 0.3503, 0.1254, 0.885], ["O", "4a", 0.0244, 0.0916, 0.6448], ["O", "4a", 0.0649, 0.3663, 0.3531], ["O", "4a", 0.1096, 0.2953, 0.8011], ["O", "4a", 0.1256, 0.1142, 0.4968], ["O", "4a", 0.1541, 0.3656, 0.995], ["O", "4a", 0.2055, 0.3934, 0.2763], ["O", "4a", 0.2115, 0.1135, 0.166], ["O", "4a", 0.2396, 0.2942, 0.6654], ["O", "4a", 0.2469, 0.0186, 0.9074], ["O", "4a", 0.2809, 0.3371, 0.4953], ["O", "4a", 0.3278, 0.3537, 0.9246], ["O", "4a", 0.3796, 0.1927, 0.3365], ["O", "4a", 0.4103, 0.1339, 0.1676], ["O", "4a", 0.4529, 0.4416, 0.8113], ["O", "4a", 0.4585, 0.0596, 0.9919], ["O", "4a", 0.4785, 0.2354, 0.6648]]}}, "notes_on_the_results": {"notes": ["Through its 10 O, Ba shares an edge with 1 Nb, and corners with 1 Nb and 9 I. Through its 6 O, Nb shares an edge with 1 Ba, and corners with 1 Ba and 5 I. Through its 3 O, I1 shares corners with 1 Ba, 1 Nb and 1 I (I–O–I 136°). Through their 3 O, I2, I3 and I5 each share corners with 2 Ba and 1 Nb. Through its 4 O, I4 shares corners with 2 Ba, 1 Nb and 1 I (I–O–I 136°).", "The relaxed crystal is itself among the listed phases, one from the Materials Project, and the Materials Project or the COD lists a sample in its space group.", "No moments survive from a start with parallel spins.", "The band gap is indirect, from the zone-boundary point k = (1, 0, 0) to a point near k = (0, 0.44, 0). The least direct gap lies at the zone-boundary point k = (0.5, 0.5, −0.5). Here k is in the reciprocal axes of the conventional cell."]}, "run_times": {"relaxation_and_ground_state": ["The learned potential PET-MAD, first guess at the structure, which DFT may not use (46 atoms): 22 s on 4 vCPUs (AMD EPYC).", "Our DFT code, r²SCAN single point, 3 runs (46 atoms): from 11 s (15 k-points) to 28 s (64 k-points) on 16 vCPUs (AMD EPYC), summing to 64 s.", "Our DFT code, r²SCAN relaxation (46 atoms, 15 k-points, 10 steps): 35 s on 16 vCPUs (AMD EPYC).", "Our DFT code, r²SCAN single point with band energies, 2 runs (46 atoms, 15 k-points): 56 s (bands at 53 k-points) and 59 s (bands at 57 k-points) on 16 vCPUs (AMD EPYC).", "Our DFT code, r²SCAN+SOC single point with band energies (46 atoms, 15 k-points, bands at 9 k-points): 67 s on 16 vCPUs (AMD EPYC).", "Together these used 76 vCPU-minutes."]}}